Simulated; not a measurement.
{"formula": "VRu4Si3", "space_group": "P4/mmm", "property": "plasma frequency and Fermi velocity", "method": {"name": "r²SCAN", "program": "The DFT code and BoltzTraP2 26.3.1", "known_error": "In our tests on 28 metals, its plasma frequencies missed the measured ones by 13% in the median and were mostly too high, most of all in the magnets Fe and FeSn, at 1.7 and 2.6 times the measured."}, "notes": ["BoltzTraP2 interpolated the bands from 13022 irreducible k-points. The sums over the Fermi surface are at 300 K, without spin–orbit coupling. The plasma frequency is Drude's, unscreened. All electrons are taken to have one mean free path λ, which isn't calculated. Correlations that make electrons heavier are left out.", "These are the figures of the magnetic order that is given, and can change much with that order.", "The remaining notes are on the crystal's structure and ground state.", "r²SCAN can give a metal moments that are too large, or that the real one lacks, and can choose the wrong order."], "structure": {"cell": {"a": 4.142, "c": 5.863}, "sites": [["V", "1a", 0, 0, 0], ["Ru", "4i", 0, 0.5, 0.2579], ["Si", "1b", 0, 0, 0.5], ["Si", "1c", 0.5, 0.5, 0], ["Si", "1d", 0.5, 0.5, 0.5]], "relaxed_in": "r²SCAN", "starting_structure": "a calculated one from the Alexandria database"}, "values": {"plasma_frequency_eV": 1.68, "rms_fermi_velocity_1e5_m_per_s": 3.03, "resistivity_times_mean_free_path_1e-16_ohm_m2": 65.1, "lowest_plasma_frequency_eV": 0.57, "highest_plasma_frequency_eV": 2.02, "resistivity_times_mean_free_path_along_best_axis_1e-16_ohm_m2": 46.6, "resistivity_times_mean_free_path_along_worst_axis_1e-16_ohm_m2": 314}, "ground_state": {"method": "r²SCAN", "program": "dft", "energy_above_hull_meV_per_atom": 11, "magnetic_order": "antiferromagnetic"}, "notes_on_the_results": {"notes": ["The plasma frequency is 2.02 eV in the ab plane and 0.57 along c, with a root mean square of 1.68. On their own k-mesh, these sums have 0.15 states per eV and atom at the Fermi level.", "The resistivity times λ is 46.6 × 10⁻¹⁶ Ω m² in the ab plane and 314 along c, with a harmonic mean of 65.1."]}, "run_times": {"this_property": ["r²SCAN single point with band energies, 50 runs (16 atoms, 432 k-points, spin-polarised): from 21 s (bands at 46 k-points) to 65 s (bands at 501 k-points) on 16 vCPUs (AMD EPYC), summing to 40 min.", "BoltzTraP2, band interpolation and Boltzmann transport, 5 runs (16 atoms, 12 bands): from 4 s (46 irreducible k-points) to 22 s (1,590 irreducible k-points) on 4 vCPUs (Intel Xeon), summing to 45 s.", "BoltzTraP2, band interpolation and Boltzmann transport, 2 runs (16 atoms, 12 bands): 2.7 min (4,641 irreducible k-points) and 16 min (13,022 irreducible k-points) on 32 vCPUs.", "Together these used 21 vCPU-hours."]}}